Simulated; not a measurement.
{"series": "Cu–Cl pairs in conductors", "what_changes": "the host", "about": "These values are gathered from the members' own records, and the series may have further members that aren't given here. A pair of members is compared in the methods that have both. The methods disagree on it if two put it in opposite orders, each by more than any stated margin, and it's otherwise too close to tell if one is within that margin. Signs are counted likewise. A percentage is null where the mean size is within the margin. Agreement between methods doesn't show that they're right.", "quantities": [{"quantity": "the greatest binding energy among the forms calculated, positive where the two attract, in eV", "methods_and_checks": ["Plane-wave PAW DFT in VASP 6.6.1, at 0 K and with no zero-point energy, in one periodic supercell of the ideal crystal. The learned potential PET-MAD proposed starts, and r²SCAN relaxed them. PBEsol and RPBE are single points on those structures, scaled to each one's own volume, and might themselves prefer others. All three share r²SCAN's corrections for a denser k-mesh and for elastic images. Against five measured pairs of substitutional metals in Cu and Ag, r²SCAN's mean error is 0.03 eV (29%), and it missed our mark on their differences, so close members may be out of order. It binds six measured pairs with interstitial guests in Nb and Ta 8 to 80% too weakly, which met our mark for two interstitials, and missed it for an interstitial with a substitutional guest. Compounds haven't been checked. In three tests in Al and Cu, a larger cell moved r²SCAN's values by 0.001 to 0.08 eV (2 to 60%)."], "members": [{"member": "Mo, with Cu (in place of Mo) and Cl (in place of Mo)", "note": "r²SCAN's are 2.87 Å apart.", "r²SCAN": 0.413, "PBEsol": 0.394, "RPBE": 0.365}, {"member": "Ru, with Cu (in place of Ru) and Cl (off-centre in a vacancy of Ru)", "note": "r²SCAN's are 2.73 Å apart. Its own record lists doubts.", "r²SCAN": 0.395, "PBEsol": 0.382, "RPBE": 0.36}], "agreement": {"margin": 0.02, "all methods": {"on_each_member's_sign": {"agree": 2, "disagree": 0}, "on_each_pair's_order": {"agree": 0, "disagree": 0, "too_close_to_tell": 1}}, "PBEsol against r²SCAN": {"on_each_member's_sign": {"agree": 2, "disagree": 0}, "on_each_pair's_order": {"agree": 0, "disagree": 0, "too_close_to_tell": 1}, "mean_difference": -0.016, "mean_absolute_difference_as_percent_of_the_mean_size": 4.0, "mean_absolute_difference_in_changes_between_members_as_percent_of_their_mean_size": null}, "RPBE against r²SCAN": {"on_each_member's_sign": {"agree": 2, "disagree": 0}, "on_each_pair's_order": {"agree": 0, "disagree": 0, "too_close_to_tell": 1}, "mean_difference": -0.0415, "mean_absolute_difference_as_percent_of_the_mean_size": 10.3, "mean_absolute_difference_in_changes_between_members_as_percent_of_their_mean_size": null}}}, {"quantity": "the binding energy of the closest form calculated (r²SCAN's lowest of any within 0.15 Å of the least distance), positive where the two attract, in eV", "methods_and_checks": ["Plane-wave PAW DFT in VASP 6.6.1, at 0 K and with no zero-point energy, in one periodic supercell of the ideal crystal. The learned potential PET-MAD proposed starts, and r²SCAN relaxed them. PBEsol and RPBE are single points on those structures, scaled to each one's own volume, and might themselves prefer others. All three share r²SCAN's corrections for a denser k-mesh and for elastic images. Against five measured pairs of substitutional metals in Cu and Ag, r²SCAN's mean error is 0.03 eV (29%), and it missed our mark on their differences, so close members may be out of order. It binds six measured pairs with interstitial guests in Nb and Ta 8 to 80% too weakly, which met our mark for two interstitials, and missed it for an interstitial with a substitutional guest. Compounds haven't been checked. In three tests in Al and Cu, a larger cell moved r²SCAN's values by 0.001 to 0.08 eV (2 to 60%)."], "members": [{"member": "Mo, with Cu (in place of Mo) and Cl (in place of Mo)", "note": "r²SCAN's are 2.40 Å apart.", "r²SCAN": 0.269, "PBEsol": 0.103, "RPBE": 0.147}, {"member": "Ru, with Cu (in place of Ru) and Cl (off-centre in a vacancy of Ru)", "note": "r²SCAN's are 2.73 Å apart. Its own record lists doubts.", "r²SCAN": 0.395, "PBEsol": 0.382, "RPBE": 0.36}], "agreement": {"margin": 0.02, "all methods": {"on_each_member's_sign": {"agree": 2, "disagree": 0}, "on_each_pair's_order": {"agree": 1, "disagree": 0}}, "PBEsol against r²SCAN": {"on_each_member's_sign": {"agree": 2, "disagree": 0}, "on_each_pair's_order": {"agree": 1, "disagree": 0}, "mean_difference": -0.0895, "mean_absolute_difference_as_percent_of_the_mean_size": 27.0, "mean_absolute_difference_in_changes_between_members_as_percent_of_their_mean_size": 121.4}, "RPBE against r²SCAN": {"on_each_member's_sign": {"agree": 2, "disagree": 0}, "on_each_pair's_order": {"agree": 1, "disagree": 0}, "mean_difference": -0.0785, "mean_absolute_difference_as_percent_of_the_mean_size": 23.6, "mean_absolute_difference_in_changes_between_members_as_percent_of_their_mean_size": 69.0}}}]}